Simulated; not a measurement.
{"formula": "La3Co2Ge4", "space_group": "C2/m", "property": "orbital make-up of the electronic states", "method": {"name": "r²SCAN, with Löwdin's projections of the states", "program": "our DFT code", "known_error": "In our tests on 61 crystals, our DFT code and VASP agreed within 0.05 eV on a centre and 1 point on a share nine times in ten, but another choice of orbitals often changes a share by 10 to 60% of itself, and typically moves a centre by 0.1 eV, or by 0.3 for an early metal's d and 0.7 for a metal's p."}, "notes": ["Our DFT code projects the states on free atoms' orbitals, made orthogonal by Löwdin's method, and our own script averages over energy, so counts and shares are approximate.", "A shell's centre is the mean energy of the middle 80% of its filled states, over all its element's atoms, and its marks are the means around their 10% and 90% points. Its count includes its share of the bonds, so a formally empty shell has one too.", "Energies are from the Fermi level, and states are counted down to −12 eV, or −17 for La 5d, Ge 4s and Ge 4p. A shell may have gaps between its marks, so its centre is a mean and needn't be a level. Weight in a distant band can pull a mark far out, and the centre too.", "Densities of states are of both spins, and are converged to about 5%, except beside narrow peaks and in dips. Those at the Fermi level are averaged over about 0.1 eV, so beside a steep edge they take in its tail.", "The rest of the states lies in shells that aren't named, such as most elements' outer s, or in no orbital, as between the atoms. Most metals' empty p shells aren't projected on, so their neighbours' counts and shares take in part of that weight.", "The d shell of La is wide enough to take in part of the neighbours' states, so its weight in the filled states and at the Fermi level can be too high.", "The f shell of La is empty in the free atom, so its count is mixed in from other states, and its weight in the filled states and at the Fermi level depends much on the projection.", "The remaining notes are on the crystal's structure and ground state.", "r²SCAN puts the magnetic metals Cr, Fe and Co too low in energy beside many of their compounds, so one that has been made can seem unstable, most of all where that element is among its competing phases.", "r²SCAN can give a metal moments that are too large, or that the real one lacks, and can choose the wrong order."], "caution": "The crystal's structure or ground state is in some doubt; see the notes after the results.", "structure": {"cell": {"a": 11.419, "b": 4.222, "c": 8.473, "beta": 99.03}, "sites": [["La", "2a", 0, 0, 0], ["La", "4i", 0.3455, 0, 0.339], ["Co", "4i", 0.396, 0, 0.7216], ["Ge", "4i", 0.0624, 0, 0.3777], ["Ge", "4i", 0.2792, 0, 0.9254]], "relaxed_in": "r²SCAN", "starting_structure": "a calculated one from the Alexandria database"}, "values": {"filled_shells": {"La 5d": {"electrons_per_atom": 2.1, "centre_eV": -2.28, "lower_mark_eV": -7.5, "upper_mark_eV": -0.4}, "La 4f": {"electrons_per_atom": 0.2, "centre_eV": -1.53, "lower_mark_eV": -4.7, "upper_mark_eV": -0.3}, "Co 3d": {"electrons_per_atom": 7.8, "centre_eV": -2.04, "lower_mark_eV": -3.4, "upper_mark_eV": -0.6}, "Ge 4s": {"electrons_per_atom": 1.4, "centre_eV": -8.56, "lower_mark_eV": -10.1, "upper_mark_eV": -5.0}, "Ge 4p": {"electrons_per_atom": 2.9, "centre_eV": -2.55, "lower_mark_eV": -5.5, "upper_mark_eV": -0.8}}, "states_at_the_fermi_level_per_eV_per_atom": 0.56, "mean_states_per_eV_per_atom_in_ranges_from_the_fermi_level": {"−1.5 to 0 eV": 0.87, "−0.3 to 0 eV": 0.62, "0 to 0.3 eV": 0.68, "0 to 1.5 eV": 0.57}, "shares_at_the_fermi_level_percent": {"La 5d": 38, "Co 3d": 35, "Ge 4p": 16, "La 4f": 3, "Ge 4s": 1, "the rest": 6}, "states_at_the_fermi_level_per_eV_per_atom_of_its_element": {"La 5d": 0.64, "La 4f": 0.058, "Co 3d": 0.9, "Ge 4s": 0.016, "Ge 4p": 0.2}}, "ground_state": {"method": "r²SCAN", "program": "our DFT code", "energy_above_hull_meV_per_atom": 44, "magnetic_order": "antiferromagnetic"}, "notes_on_the_results": {"notes": ["Within 1.5 eV of the Fermi level the density of states, per eV and atom and averaged over about 0.1 eV, is highest (1.34) at the lower end of that range. Within 1.5 eV of the Fermi level it is lowest (0.33) at +1.30 eV.", "The remaining notes are on the crystal's structure and ground state.", "Another structure of this formula, one built by analogy in space group C2/m too but with its atoms arranged differently, lies 10 meV per atom below the crystal.", "A non-collinear magnetic order, of which none was calculated, is likely to be lower.", "In its magnetic order, a distortion strains the crystal by up to 0.3% and shifts atoms by up to 0.03 Å, which is averaged out in the structure that is given."]}, "run_times": {"this_property": ["Our DFT code, r²SCAN single point with density of states (18 atoms, 175 k-points, 864-point k-mesh for the density of states, spin-polarised): 5.0 min on 16 vCPUs (AMD EPYC)."]}}